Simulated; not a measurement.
{"formula": "Cs2ScTe3O12", "space_group": "R-3m", "property": "magnetic ground state among collinear orders", "method": {"name": "r²SCAN", "program": "dft", "known_error": "On oxides and halides that come out as metals without a U in our tests, it told rightly whether a magnet has a net moment or is an antiferromagnet in 25 of 44, and gave moments to 32 of 38 that have no magnetic order. Its competing phases and elements may have used any of our builds. Put on one zero, their energies agreed within 0.13 meV per atom in nine of ten, but about one magnetic run in fifty ended in another state."}, "notes": ["The moments are spins alone, and a site's is that within a sphere whose radius is about 0.4 of its atom's shortest bond.", "A label such as O1 counts that element's sites, in the structure's order.", "The values with spin–orbit coupling rest on a further run, with no atom moved and the spins started along c. All the others leave it out.", "Without a U, r²SCAN can turn an insulating oxide or halide with moments into a metal.", "r²SCAN can give a metal moments that are too large, or that the real one lacks, and can choose the wrong order."], "caution": "Some of these results are doubtful; see the notes after them.", "values": {"magnetic_order": "ferromagnetic", "kind_of_order_is_decided_in_this_method": false, "net_moment_μB_per_formula_unit": 1.0, "magnetisation_T": 0.042, "site_moments_μB": {"O1": 0.06, "O2": 0.1}, "spin_polarisation_at_fermi_level_percent": -99, "whole_band_gap_of_the_insulating_spin_eV": 2.68, "with_spin_orbit": {"net_spin_moment_μB_per_formula_unit": 1.0}, "without_it_on_the_same_k_points": {"net_spin_moment_μB_per_formula_unit": 1.0}, "list_of_orders": [{"order": "parallel spins", "energy_meV_per_magnetic_atom": 0}, {"order": "no moments", "energy_meV_per_magnetic_atom": 4.2}]}, "structure": {"cell": {"a": 7.289, "c": 18.091}, "sites": [["Cs", "6c", 0, 0, 0.3738], ["Sc", "3a", 0, 0, 0], ["Te", "9d", 0.5, 0, 0.5], ["O", "18h", 0.1306, 0.8694, 0.1871], ["O", "18h", 0.1352, 0.8648, 0.9338]], "relaxed_in": "r²SCAN", "starting_structure": "a calculated one from the Alexandria database"}, "ground_state": {"method": "r²SCAN", "program": "dft", "energy_above_hull_meV_per_atom": 0}, "notes_on_the_results": {"notes": ["By their coarse meshes of k-points, the list's energies can be several meV off.", "The polarisation is averaged over about 0.1 eV, and is negative since it favours the minority spin.", "The magnetic order is undecided, since the lowest states are too close to rank with confidence. One of them has no moments, and the values are for another.", "This is the lowest state found from seven collinear starts. The list's distances and energies, per O, are from rougher runs with fewer k-points, on the structure relaxed from parallel spins. With the two compared states relaxed and with the full k-points, the best other state lies 3.8 meV per O higher.", "The ground state's Fermi level lies about 0.2 eV below a gap of about 2.3 eV, with 1 hole between them for every 18 atoms. It is a half-metal, with its gap in the majority spin."]}}